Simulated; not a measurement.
{"formula": "Hf4Al3", "space_group": "P6/mmm", "property": "Bader charges", "method": {"name": "r²SCAN, with Bader's analysis of the density", "program": "our DFT code", "known_error": "In our tests on over 100 crystals, our DFT code's and VASP's mean charges of an element differed by 0.01 e in the median, and by about 0.3 e at most, in perchlorates, where our DFT code's match a calculation with all the electrons."}, "notes": ["Sites are numbered by element in the order of the structure's list, and are given only where an element's atoms differ by 0.05 e or more.", "A Bader charge is not an oxidation state: in a salt it's usually smaller, and in an alloy it also counts how the atoms share the space.", "Our own script averages the atoms' charges, and gives any maximum of the density on a bond between two like atoms of a non-metal or metalloid to those atoms.", "Electrons between the atoms, as in an electride, count as an atom's unless the density has a maximum there.", "The values leave out spin–orbit coupling."], "structure": {"cell": {"a": 5.339, "c": 5.405}, "sites": [["Hf", "2c", "1/3", "2/3", 0], ["Hf", "2e", 0, 0, 0.2401], ["Al", "3g", 0.5, 0, 0.5]], "relaxed_in": "r²SCAN", "starting_structure": "a calculated one from the Materials Project"}, "values": {"mean_charges_e": {"Hf": 0.57, "Al": -0.76}, "charges_of_unlike_sites_e": {"Hf1": 0.72, "Hf2": 0.42}, "mean_basin_volumes_Å3": {"Hf": 18.9, "Al": 19.3}}, "ground_state": {"method": "r²SCAN", "program": "our DFT code", "energy_above_hull_meV_per_atom": 0, "magnetic_order": "none"}, "run_times": {"this_property": ["Our DFT code, r²SCAN single point with Bader charges (7 atoms, 9×9×9 k-mesh): 8 s on 4 vCPUs (AMD EPYC)."]}}